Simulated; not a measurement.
{"formula": "KCmSe2", "space_group": "R-3m", "property": "band gap", "method": {"name": "HSE06, without phonons or spin–orbit coupling, but for the values that name the coupling", "program": "dft", "known_error": "We have no test on such magnets, and in our tests on four magnetic dioxides of actinides HSE06 missed the measured gap by 0.3 eV on average."}, "notes": ["Whether the gap is direct is judged in the zone of the magnetic cell, which is 4 times as large as the crystal's primitive cell and folds its bands.", "That is with the moments along c, and is only an estimate, since a magnet's band edges may be other states in the two methods.", "The remaining notes are on the crystal's structure and ground state.", "Nearly all the compounds of Cm from which the hull is built are copies of like elements' compounds, so a missing competing phase is likelier than usual.", "r²SCAN+rVV10 can choose the wrong magnetic order, or give one to a crystal that really has none."], "values": {"band_gap_eV": 2.77, "gap_type": "indirect, but nearly direct", "least_direct_gap_eV": 2.78, "band_gap_with_spin_orbit_eV": 2.62}, "structure": {"cell": {"a": 4.26, "c": 22.684}, "sites": [["K", "3a", 0, 0, 0], ["Cm", "3b", 0, 0, 0.5], ["Se", "6c", 0, 0, 0.2372]], "relaxed_in": "r²SCAN+rVV10", "starting_structure": "a guess, made by putting other elements into another crystal's structure, with its cell estimated from like compounds, by learned potentials and a fit to DFT's volumes"}, "ground_state": {"method": "r²SCAN+rVV10", "program": "dft", "energy_above_hull_meV_per_atom": 0, "band_gap_eV": 2.32, "band_gap_with_spin_orbit_eV": 2.17, "magnetic_order": "antiferromagnetic"}, "notes_on_the_results": {"notes": ["The gap with spin–orbit coupling is HSE06's, less the 0.15 eV that the coupling takes from the gap in r²SCAN+rVV10 on this structure."]}, "run_times": {"this_property": ["HSE06 single point with band energies (16 atoms, 20 k-points, bands at 6 k-points, spin-polarised): 13 min on 16 vCPUs (Intel Xeon).", "PBEsol+U single point (16 atoms, 6 k-points, spin-polarised): 10 s on 4 vCPUs (Intel Xeon).", "HSE06 single point (16 atoms, 20 k-points, spin-polarised): 6.0 min on 16 vCPUs (Intel Xeon).", "Together these used 5.0 vCPU-hours."]}}